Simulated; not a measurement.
{"formula": "LaAuSb2", "space_group": "P4/nmm", "property": "relaxed structure and ground state", "method": {"name": "RPBE", "program": "dft", "in_general": "The crystal is relaxed with density functional theory in a plane-wave PAW code, using RPBE, a GGA functional, with spin. DFT starts from a learned potential's guess (PET-MAD or PET-OMat) where that lies near the starting structure, and from the starting structure too where the guess goes far. A few collinear magnetic orders are tried wherever a moment survives, and the relaxation keeps the starting symmetry unless such an order lowers it. All this is at 0 K, for perfectly ordered crystals, without zero-point energy, spin–orbit coupling, a Hubbard U or long-range dispersion forces."}, "values": {"volume_Å3_per_atom": 27.36, "density_g_per_cm3": 8.79, "formation_energy_eV_per_atom": -0.758, "band_gap_eV": 0.0, "magnetic_order": "none"}, "structure": {"origin_choice": 2, "cell": {"a": 4.518, "c": 10.724}, "sites": [["La", "2c", 0.25, 0.25, 0.2529], ["Au", "2a", 0.75, 0.25, 0], ["Sb", "2b", 0.75, 0.25, 0.5], ["Sb", "2c", 0.25, 0.25, 0.8288]], "relaxed_in": "RPBE", "starting_structure": "a measured one from the Crystallography Open Database", "before_relaxation": {"space_group": "P4/nmm", "origin_choice": 2, "cell": {"a": 4.436, "c": 10.432}, "sites": [["La", "2c", 0.25, 0.25, 0.2468], ["Au", "2a", 0.75, 0.25, 0], ["Sb", "2b", 0.75, 0.25, 0.5], ["Sb", "2c", 0.25, 0.25, 0.8306]]}}, "measured": ["Measured at an unlisted temperature: a = 4.436 Å and c = 10.432 Å (Journal of Alloys and Compounds 245, 5, 1996; COD 1510213). The relaxed volume is 6.6% larger. In the measured cell, the relaxed fractional coordinates put every atom within 0.07 Å of its measured place."], "notes_on_the_results": {"notes": ["Relaxed LaAuSb₂: space group P4/nmm, 8 atoms in the primitive cell, 27.36 Å³ per atom, 8.79 g/cm³", "Neighbours: La has 8 Sb (4 at 3.31 and 4 at 3.48 Å) and 4 Au at 3.53 Å [distorted cuboctahedron]. Au has 4 Sb at 2.91 Å, 4 Au at 3.19 Å and 4 La at 3.53 Å. Sb1 has 4 Sb at 3.19 Å and 4 La at 3.48 Å. Sb2 has 4 Au at 2.91 Å and 4 La at 3.31 Å.", "Formation energy: −0.758 eV per atom, from double hcp La (space group P6_3/mmc), fcc Au (space group Fm-3m) and rhombohedral Sb (space group R-3m).", "Magnetism: no moments. No lower state came from starting with parallel spins.", "Band gap (RPBE): none, so it is a metal. The density of states at the Fermi level, averaged over about 0.1 eV, is 0.30 per eV per atom."]}, "run_times": {"this_calculation": ["RPBE single point, 5 runs (8 atoms): from 5 s (75 k-points, spin-polarised) to 18 s (144 k-points, spin-polarised, light settings) on 4 vCPUs, summing to 58 s.", "RPBE relaxation (8 atoms, 192 k-points, 6 steps): 30 s on 4 vCPUs (Intel Xeon).", "RPBE single point with band energies (8 atoms, 196 k-points, bands at 121 k-points): 12 s on 4 vCPUs (AMD EPYC).", "Together these used 6.7 vCPU-minutes."]}}